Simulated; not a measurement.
{"formula": "Zn2OSe", "space_group": "I-42d", "property": "electronic permittivity and Born charges", "method": {"name": "HSE06 perturbation theory, with the ions held, on the structure from r²SCAN", "program": "dft", "known_error": "In our tests of HSE06 on 19 crystals without moments, the electronic permittivity was typically 2% from the measured one, and at worst 35% too low."}, "notes": ["Those differ slightly, which adds to the error of any difference between the runs, and can by itself fail a check.", "The indices and the reflectance, at normal incidence, hold well below the gap and above the vibrations, and the polarisability is by Clausius and Mossotti's relation. A single permittivity is a mean over directions, and the single index and the reflectance follow from the mean electronic permittivity. The principal indices are listed lowest first, and the birefringence is their spread.", "Tensors have x along a and y in the plane of a and b, and a Born tensor is that of the atom at its site's listed position, with a row for each direction of the field.", "The structure's stability wasn't tested in HSE06.", "The remaining notes are on the crystal's structure and ground state.", "The gap of an oxide of Zn, Cd, In or tetravalent Sn in r²SCAN is often half the real one."], "caution": "Some of these results are doubtful; see the notes after them.", "structure": {"cell": {"a": 5.092, "c": 10.129}, "sites": [["Zn", "8d", 0.176, 0.25, 0.125], ["O", "4a", 0, 0, 0], ["Se", "4b", 0, 0, 0.5]], "relaxed_in": "r²SCAN", "starting_structure": "a calculated one from the Alexandria database"}, "values": {"electronic_permittivity": 5.52, "refractive_index": 2.35, "principal_refractive_indices": [2.337, 2.337, 2.372], "birefringence": 0.035, "reflectance_below_the_gap": 0.162, "electronic_polarisability_Å3_per_formula_unit": 9.42, "electronic_permittivity_tensor": [[5.46, 0, 0], [0, 5.46, 0], [0, 0, 5.63]], "born_charges_e": [{"site": "Zn", "mean": 2.22, "tensor": [[2.38, 0, 0], [0, 2.13, -0.05], [0, -0.11, 2.16]]}, {"site": "O", "mean": -2.7, "tensor": [[-2.68, -0.24, 0], [0.24, -2.68, 0], [0, 0, -2.74]]}, {"site": "Se", "mean": -1.74, "tensor": [[-1.83, 0.1, 0], [-0.1, -1.83, 0], [0, 0, -1.57]]}]}, "ground_state": {"method": "r²SCAN", "program": "dft", "energy_above_hull_meV_per_atom": 102, "magnetic_order": "none"}, "notes_on_the_results": {"notes": ["The field's k-mesh was a little too coarse. So HSE06's response is corrected by two thirds of the change that r²SCAN shows from that mesh to a converged one, since HSE06's electronic permittivity changed by about that share in our tests. Uncorrected, the mean electronic permittivity is 5.40.", "Where the gap without exact exchange is narrow or closed, as it is here, HSE06's electronic permittivity can be far off."]}, "run_times": {"this_property": ["HSE06 single point (8 atoms, 75 k-points): 15 s on 16 vCPUs (AMD EPYC).", "HSE06 DFPT permittivity and Born charges with their ground state (8 atoms, 75 k-points): 7.8 min on 16 vCPUs (AMD EPYC).", "r²SCAN DFPT permittivity and Born charges with their ground state (8 atoms, 75 k-points): 1.8 min on 4 vCPUs (AMD EPYC).", "r²SCAN DFPT permittivity and Born charges with their ground state (8 atoms, 200 k-points, 10×10×10 k-mesh for the density and further k-points of its own for the field's response): 41 s on 16 vCPUs (AMD EPYC).", "Together these used 2.4 vCPU-hours."]}}